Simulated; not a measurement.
{"formula": "Au2ZnIn", "space_group": "P2_1/m", "property": "orbital make-up of the electronic states", "method": {"name": "r²SCAN, with Löwdin's projections of the states", "program": "our DFT code", "known_error": "In our tests on 61 crystals, our DFT code and VASP agreed within 0.05 eV on a centre and 1 point on a share nine times in ten, but another choice of orbitals often changes a share by 10 to 60% of itself, and typically moves a centre by 0.1 eV, or by 0.3 for an early metal's d and 0.7 for a metal's p."}, "notes": ["Our DFT code projects the states on free atoms' orbitals, made orthogonal by Löwdin's method, and our own script averages over energy, so counts and shares are approximate.", "A shell's centre is the mean energy of the middle 80% of its filled states, over all its element's atoms, and its marks are the means around their 10% and 90% points. Its count includes its share of the bonds, so a formally empty shell has one too.", "In our tests against measurement (in arXiv:1505.05245 and arXiv:2007.11150), r²SCAN put the d states of Zn and Cd 1.6 to 3.2 eV too high.", "Energies are from the Fermi level, and states are counted down to −12 eV, or −17 for Zn 3d, In 5s and In 5p. A shell may have gaps between its marks, so its centre is a mean and needn't be a level. Weight in a distant band can pull a mark far out, and the centre too.", "Densities of states are of both spins, and are converged to about 5%, except beside narrow peaks and in dips. Those at the Fermi level are averaged over about 0.1 eV, so beside a steep edge they take in its tail.", "These states are calculated without spin–orbit coupling, which would split Au 5d and In 5p."], "caution": "Some of these results are doubtful; see the notes after them.", "values": {"filled_shells": {"Au 5d": {"electrons_per_atom": 9.7, "centre_eV": -4.94, "lower_mark_eV": -6.5, "upper_mark_eV": -3.6}, "Zn 3d": {"electrons_per_atom": 10.0, "centre_eV": -7.77, "lower_mark_eV": -8.1, "upper_mark_eV": -6.8}, "In 5s": {"electrons_per_atom": 1.4, "centre_eV": -5.29, "lower_mark_eV": -8.6, "upper_mark_eV": -0.8}, "In 5p": {"electrons_per_atom": 2.2, "centre_eV": -3.85, "lower_mark_eV": -7.8, "upper_mark_eV": -0.6}}, "states_at_the_fermi_level_per_eV_per_atom": 0.33, "mean_states_per_eV_per_atom_in_ranges_from_the_fermi_level": {"−1.5 to 0 eV": 0.31, "−0.3 to 0 eV": 0.33, "0 to 0.3 eV": 0.32, "0 to 1.5 eV": 0.31}, "shares_at_the_fermi_level_percent": {"In 5p": 26, "Au 5d": 14, "In 5s": 14, "the rest": 46}, "states_at_the_fermi_level_per_eV_per_atom_of_its_element": {"Au 5d": 0.092, "Zn 3d": 0.006, "In 5s": 0.18, "In 5p": 0.34}}, "structure": {"cell": {"a": 5.542, "b": 3.871, "c": 7.419, "beta": 108.86}, "sites": [["Au", "2e", 0.0659, 0.25, 0.3753], ["Au", "2e", 0.6787, 0.25, 0.801], ["Zn", "2e", 0.6068, 0.25, 0.4126], ["In", "2e", 0.2317, 0.25, 0.8992]], "relaxed_in": "r²SCAN", "starting_structure": "a calculated one from the Alexandria database"}, "ground_state": {"method": "r²SCAN", "program": "our DFT code", "energy_above_hull_meV_per_atom": 61, "magnetic_order": "none"}, "notes_on_the_results": {"notes": ["Within 1.5 eV of the Fermi level the density of states, per eV and atom and averaged over about 0.1 eV, is highest (0.35) at −0.30 eV. Within 1.5 eV of the Fermi level it is lowest (0.25) at −1.40 eV.", "The rest of the states lies in shells that aren't named, such as most elements' outer s, or in no orbital, as between the atoms. At the Fermi level it is so large that the named shells are a poor description. Most metals' empty p shells aren't projected on, so their neighbours' counts and shares take in part of that weight."]}, "run_times": {"this_property": ["Our DFT code, r²SCAN single point with density of states (8 atoms, 315 k-points, 2,210-point k-mesh for the density of states): 23 s on 16 vCPUs (AMD EPYC)."]}}